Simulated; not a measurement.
{"material": "amorphous Ca₀.₇Y₀.₃O₁.₁₅ on 4H-SiC", "family": "amorphous insulators on GaN and silicon carbide", "design": {"channel": "4H-SiC", "host": "Ca", "guest": "Y", "share": 0.3, "nitrogen": 0}, "what": "band alignment of amorphous Ca₀.₇Y₀.₃O₁.₁₅ on 4H-SiC(0001)", "method": "The line-up is the mean of 8 stacks in r²SCAN, and the insulator's edges are the median of 4 vibrating cells in dielectric-dependent PBE0. All were quenched with the learned potential PET-MAD. The channel's edges are HSE06's, with spin–orbit coupling. The code is our DFT code, but for the channel's lattice and spin–orbit shift and the permittivity, which are VASP's. The interfaces are abrupt, with no interlayer. A stack has a gap if r²SCAN gives it over 0.3 eV at its one k-point. The others are averaged in, and the barriers are unsound if they are the majority. VASP is version 6.6.1, in our patched build r9 for the channel, and our patched build r10 for the permittivity. Stacks and cells of the glass are tested by their structures, with limits of our own, and those that fail are left out of the means. A stack fails if no chain of bonds leads through its insulator, if it holds a molecule of N₂, or if it partly crystallised. A cell of the glass fails for either of the last two reasons, and also counts as partly crystallised if neighbouring cations' bond-order vectors q₆ overlap by over 0.5 on average. One with a bond between two anions is also run in r²SCAN on 2×2×2 k-points, and fails unless it has a gap of at least 0.5 eV there. Any that fail several tests are counted under only one. The method's own check against measurements was made without these tests. PET-MAD gives forces in two ways, as the gradient of its energy and by a quicker direct prediction, which needn't agree with it. The glass alone was quenched with the gradient. The stacks, and the glasses in the method's own check against measurements, were quenched with the direct forces. On average, the middles of the stacks' films are 72% as dense as the glass. The optical permittivity is from r²SCAN in VASP.", "check_against_measurements": {"summary": "Barriers for holes were compared with 18 photoemission values from three groups, mostly of simple oxides on GaN. A change of insulator within one group's values was 0.63 eV off, against 1.03 eV for predicting no change, but among the metal oxides alone it was hardly better than predicting no change. Barriers for electrons failed the same check (1.6 eV off, no better than no change), and oxynitrides, the interface's own dipole and the other properties are unchecked.", "properties": {"barrier for holes": {"bar": "missed, with an error in a change of 0.63 eV, where 0.5 was allowed and predicting no change gives 1.03", "least_change_taken_as_resolved": "0.65 eV"}}, "failed": {"barrier for electrons": "an error in a change of 1.63 eV, against a bar of 0.50 and 1.60 for predicting no change"}}, "known_limit": "Against 12 measured cases on GaN and SiC, ten of this method's conduction edges were within about 0.8 eV, as often high as low. MgO's was about 3 eV too low, and that of an oxide of Al and Ti 1.5 eV too high. So a change in the barrier for electrons between insulators was no better than predicting none.", "caveats": ["By our own rule, a cell is partly crystallised if its cations' strongest Bragg peak is over half a perfect crystal's. Glassy ones have 0.15 to 0.4 of it, and some lie between.", "The hybrid's gaps of these glasses can miss those of real films by about 2 eV either way. Silica's is 9.9 eV against a measured 8.9 (Afanas'ev and Stesmans, 2000), and MgO's barriers on GaN are 2.3 eV for holes and 0.1 for electrons, against a measured 1.2 and 2.8 (Supardan and colleagues, 2019)."], "percent_of_stacks_with_a_gap": null, "channel_gap_ev": 3.137, "values": {"electron_barrier_ev": null, "hole_barrier_ev": null, "insulator_gap_ev": 5.326, "density_g_cm3": 3.58, "optical_permittivity": 3.454}, "standard_errors_of_sampling": {"electron_barrier_ev": null, "hole_barrier_ev": null, "insulator_gap_ev": 0.032, "density_g_cm3": 0.062, "optical_permittivity": 0.037}, "tests_of_the_structures": {"stacks": {"calculated": 10, "passed": 8, "split_apart": 1, "partly_crystallised": 1}, "cells_of_the_glass": {"calculated": 6, "passed": 4, "partly_crystallised": 2}}, "definitions": "The barrier for holes is the channel's valence edge less the insulator's, and that for electrons is the insulator's conduction edge less the channel's. By our own rule, the glass's valence edge passes over one filled level for every 20 anions, which in oxides usually puts it 0.2 to 0.7 eV under the highest, and with nitrogen can put it further. Its conduction edge passes over up to as many empty levels that are spread over fewer than ten atoms.", "notes_on_the_results": {"why_null": "Values of percent_of_stacks_with_a_gap, electron_barrier_ev and hole_barrier_ev that aren't known to be sound are left out."}, "run_times": ["r²SCAN and HSE06 on the channel's crystal in our DFT code (8 atoms): 8 s on 16 vCPUs (Intel Xeon).", "melt and quench of the insulator on the channel with PET-MAD, 10 runs (281 atoms): 476 to 1,694 s each on 16 vCPUs (AMD EPYC, Intel Xeon).", "r²SCAN relaxation of the stack in our DFT code, 10 runs (377 atoms): 290 to 853 s each on 16 vCPUs (Intel Xeon).", "melt, quench and vibrations of the glass with PET-MAD, on its energy's gradient, 6 runs (101 atoms): 2,936 to 5,643 s each on 4 vCPUs (AMD EPYC, Intel Xeon).", "r²SCAN relaxation of the glass in our DFT code, 6 runs (101 atoms): 200 to 894 s each on 16 vCPUs (AMD EPYC, Intel Xeon).", "levels of the glass in our DFT code, once with HSE06 and twice with dielectric-dependent PBE0, 6 runs (101 atoms): 203 to 677 s each on 16 vCPUs (AMD EPYC, Intel Xeon)."]}